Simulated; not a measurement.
{"formula": "CuGaO2", "space_group": "R-3m", "property": "point defect", "of": {"defect": "interstitial Cu"}, "method": {"name": "HSE06 supercell at one k-point, with the atoms held where r²SCAN left them after a search in PBEsol, and corrected for its size", "program": "VASP 6.6.1, with our DFT code for the band gap and the permittivities, and pydefect 0.10.1 for the correction", "known_error": "This sort of defect wasn't checked systematically, but donors' levels deeper than 0.1 eV were 0.3 eV from measured ones on average, and anion vacancies' 0.5 eV."}, "notes": ["Charges from +3 to −1 were calculated, in a supercell of 80 atoms whose images lie 10.3 Å apart. There, at one mean-value k-point, away from Γ, VASP relaxed nine defect structures with PBEsol, and then, with r²SCAN, the best at each charge that the defect held. A relaxation stops, often at its first step in the second functional, once it is predicted to gain under 4 meV more in the first or 8 meV in the second, and that gain is counted. One that runs out of steps may have up to 50 meV left. The size correction (after Kumagai and Oba) uses a static permittivity of 6.9 to 11.3 by axis.", "Where Cu has a partly filled d or f shell, its levels are less sure, since its structures and spins are r²SCAN's, and a hybrid too can misplace such a shell.", "Each charge's spin was chosen in PBEsol, at a k-point that splits degenerate levels, so a higher one may be the true one. Only its likeliest places were calculated, so a lower one may have been missed. Only the nearest neighbours are listed, so longer bonds may be left out.", "The remaining notes are on the crystal's structure and ground state.", "r²SCAN puts Cu's and Ag's filled d levels too high, so such a compound's gap is typically 0.8 to 1.5 eV too narrow, and can close."], "caution": "Some of these results are doubtful; see the notes after them.", "values": {"host_band_gap_eV": 2.45, "stable_charges": [1, 0], "transition_levels": [{"charges": "+1/0", "above_valence_band_eV": null, "below_conduction_band_eV": null}]}, "structure": {"cell": {"a": 2.966, "c": 17.149}, "sites": [["Cu", "3a", 0, 0, 0], ["Ga", "3b", 0, 0, 0.5], ["O", "6c", 0, 0, 0.1079]], "relaxed_in": "r²SCAN", "starting_structure": "a calculated one from the Materials Project"}, "ground_state": {"method": "r²SCAN", "program": "our DFT code", "energy_above_hull_meV_per_atom": 0, "magnetic_order": "none"}, "notes_on_the_results": {"notes": ["VASP then ran HSE06 on three of the defect's structures and on the perfect cell, with the atoms held. Those are the states that were stable in r²SCAN or might become so, and the hybrid hasn't tested any other charge. The valence-band top is the perfect cell's highest level, moved by r²SCAN's step from its k-point to the true top, and the gap of 2.5 eV is HSE06's by our DFT code.", "A carrier is widely spread in the hybrid. In so small a cell its exchange with itself and the size correction then make its level too deep, so that isn't settled.", "As the Fermi level rises through the gap, the defect's charge goes from +1 to 0. (+1/0) isn't settled, and came out 2.35 eV above the valence-band top and 0.10 eV below the conduction-band bottom. No negative state was found to be stable in the gap (though the crossing (0/−1) lies only 0.26 eV inside the conduction band).", "Counting from the valence-band top, the study from r²SCAN's energies, in the same gap, has (+1/0) shallow, about 0.072 eV from the conduction-band bottom by a hydrogen-like model.", "At a charge of +1, it has 3 O at 2.18 Å and 3 Cu at 2.27 Å. At a charge of 0, with one unpaired electron and 33% of the atoms' spin on six Cu, it has 3 O at 2.20 Å and 3 Cu at 2.28 Å.", "At a charge of 0 a carrier has a wide orbital, which in so small a cell gains up to 0.15 eV too much by exchange with itself, so it may be bound that much less.", "HSE06 often makes so wide a gap too narrow, by a few tenths of an eV or, in the widest, by over 2 eV, so levels may lie further from one edge or both than is given, and one just inside the true gap may be missed."]}, "run_times": {"this_property": ["Our DFT code, r²SCAN single point (4 atoms, 256 k-points): 2 s on 4 vCPUs (AMD EPYC).", "Our DFT code, HSE06 single point with band energies (4 atoms, 432 k-points, bands at 2 k-points): 19 s on 16 vCPUs (AMD EPYC).", "Our DFT code, r²SCAN single point with band energies (4 atoms, 400 k-points, bands at 4 k-points): 3 s on 4 vCPUs (AMD EPYC).", "Our DFT code, r²SCAN DFPT Γ-point phonons, permittivity and Born charges with their ground state (4 atoms, 432 k-points, further k-points of its own for the field's response): 21 s on 4 vCPUs (AMD EPYC).", "pydefect, finite-size charge corrections, 12 runs: 2 to 3 s each on 4 vCPUs, summing to 32 s.", "Its runs, timed or not, include those on the perfect crystal, and the semilocal search for the defect's structures."]}}